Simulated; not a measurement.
{"formula": "TlCrS2", "space_group": "P2_1/m", "property": "electric field gradients and quadrupole couplings", "method": {"name": "r²SCAN", "program": "dft", "known_error": "In our tests on 74 crystals, none a known magnet or with a U, 83 quadrupole couplings lay typically 10% from the measured ones, but small ones can be far off, and in four salts with nearly degenerate d orbitals Fe's Mössbauer splittings were mostly 1.6 to 3 times too large."}, "notes": ["The gradients are for atoms at rest. Vzz is the tensor's principal value of largest size. A coupling is the size of eQVzz/h, for the isotope's tabulated quadrupole moment Q (Stone, IAEA, INDC(NDS)-0833, 2021). A site's number counts its element's sites in the structure's order.", "Spin–orbit coupling is left out, which can move the gradients at and beside Tl. In our tests it moved some heavy elements' by next to nothing, and Bi's in Bi₂Se₃ by over half.", "We haven't compared a gradient at Tl with measurement, so the known error doesn't cover it.", "The gradients are those of the magnetic state, whose order, uneven filling of the orbitals or slight distortion can give a site a gradient or an asymmetry that the structure's symmetry forbids. Where it makes a site's atoms differ, the largest is given. An NQR line leaves out the hyperfine field of that order, which would split it.", "The remaining notes are on the crystal's structure and ground state.", "r²SCAN can choose the wrong magnetic order, or give one to a crystal that really has none."], "caution": "The crystal's structure or ground state is in some doubt; see the notes after the results.", "values": {"sites": {"Tl": {"Vzz_1e21_V_per_m2": -14.6, "asymmetry": 0.08}, "Cr": {"Vzz_1e21_V_per_m2": 0.87, "asymmetry": 0.28, "isotope": "53Cr", "quadrupole_coupling_size_MHz": 3.14, "highest_NQR_line_MHz": 1.59}, "S1": {"Vzz_1e21_V_per_m2": 1.56, "asymmetry": 0.53, "Vzz_axis": "at 49° to its shortest bond (to Cr)", "isotope": "33S", "quadrupole_coupling_size_MHz": 2.62, "highest_NQR_line_MHz": 1.37}, "S2": {"Vzz_1e21_V_per_m2": -1.5, "asymmetry": 0.16, "Vzz_axis": "at 55° to its shortest bond (to Cr)", "isotope": "33S", "quadrupole_coupling_size_MHz": 2.51, "highest_NQR_line_MHz": 1.26}}}, "structure": {"cell": {"a": 6.061, "b": 3.582, "c": 7.929, "beta": 90.94}, "sites": [["Tl", "2e", 0.2439, 0.25, 0.4306], ["Cr", "2e", 0.2622, 0.25, 0.9915], ["S", "2e", 0.5869, 0.25, 0.1733], ["S", "2e", 0.9089, 0.25, 0.8447]], "relaxed_in": "r²SCAN", "starting_structure": "a guess, made by putting other elements into another crystal's structure, and relaxing or resizing it with learned potentials"}, "ground_state": {"method": "r²SCAN", "program": "dft", "energy_above_hull_meV_per_atom": 8, "magnetic_order": "antiferromagnetic"}, "notes_on_the_results": {"notes": ["By Löwdin's projections, S1's p orbital along the axis of Vzz holds 1.53 electrons, and the two across it 1.59 each on average; S2's p orbital along the axis of Vzz holds 1.60 electrons, and the two across it 1.54 each on average. These counts move charge from anions to cations, so they compare only between sites with like neighbours, and to about 0.03 electron. In our tests an imbalance of under 0.2 electron followed the gradient poorly.", "The remaining notes are on the crystal's structure and ground state.", "The crystal's relaxation began in space group P-3m1 with 4 atoms in the primitive cell, and didn't keep that symmetry.", "Against the structure on which the magnetic orders were first compared, the lowest one's relaxation strains the crystal by up to 1.6% and shifts atoms by up to 0.55 Å.", "Without a U, the gap in r²SCAN of a compound with moments on an open d shell can be several times too narrow."]}, "run_times": {"this_property": ["r²SCAN single point with electric field gradients (16 atoms, 1,000 k-points, spin-polarised): 2.7 min on 16 vCPUs (Intel Xeon).", "r²SCAN single point (16 atoms, 1,000 k-points, spin-polarised): 99 s on 16 vCPUs (AMD EPYC).", "Together these used 70 vCPU-minutes."]}}